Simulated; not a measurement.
{"formula": "Rb2PdBr2Cl2", "space_group": "Cmmm", "property": "band gap", "method": {"name": "HSE06, without phonons or spin–orbit coupling, but for the values that name the coupling", "program": "dft", "known_error": "We have no test on such crystals, and in our tests on nine compounds of Pd, Pt or Ir without moments, none an oxide, fluoride or chloride, HSE06 missed the measured gap by 0.3 eV on average, either way."}, "notes": ["If this gap lies between the filled and the empty d levels of Pd, excitations within that shell can absorb light far below it.", "Coordinates of k are in the reciprocal axes of the conventional cell."], "structure": {"cell": {"a": 9.804, "b": 10.857, "c": 4.365}, "sites": [["Rb", "4e", 0.25, 0.25, 0], ["Pd", "2c", 0.5, 0, 0.5], ["Br", "4h", 0.249, 0, 0.5], ["Cl", "4j", 0, 0.2865, 0.5]], "relaxed_in": "r²SCAN+rVV10", "starting_structure": "a calculated one, made by putting other elements into a structure from the Materials Project or the Crystallography Open Database and relaxing it with the learned potential PET-OMat"}, "values": {"band_gap_eV": 2.72, "gap_type": "direct", "valence_top_at": "zone-boundary point k = (0, 1, 0)", "conduction_bottom_at": "zone-boundary point k = (0, 1, 0)", "least_direct_gap_eV": 2.72, "band_gap_with_spin_orbit_eV": 2.66}, "ground_state": {"method": "r²SCAN+rVV10", "program": "dft", "energy_above_hull_meV_per_atom": 0, "band_gap_eV": 1.54, "magnetic_order": "none"}, "notes_on_the_results": {"notes": ["The gap with spin–orbit coupling is HSE06's, less the 0.06 eV that the coupling takes from the gap in r²SCAN on this structure."]}, "run_times": {"this_property": ["HSE06 single point with band energies (7 atoms, 54 k-points, bands at 6 k-points): 12 s on 16 vCPUs (AMD EPYC).", "r²SCAN single point, 2 runs (7 atoms): 7 s (48 k-points) and 11 s (168 k-points) on 4 vCPUs (AMD EPYC).", "r²SCAN single point with band energies, 2 runs (7 atoms, 48 k-points): 6 s (bands at 4 k-points) and 9 s (bands at 68 k-points) on 4 vCPUs (AMD EPYC).", "r²SCAN+SOC single point with band energies (7 atoms, 48 k-points, with a search for the band edges over many further k-points): 7 s on 16 vCPUs (AMD EPYC).", "Together these used 7.3 vCPU-minutes.", "Of these, the runs added for a study of the band edges with spin–orbit coupling (methods run: r²SCAN, r²SCAN+SOC) used 4.1 vCPU-minutes.", "A calculation may also rest on runs that weren't added for it."]}}